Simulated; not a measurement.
{"formula": "YPdIn", "space_group": "P-62m", "property": "surface energy and work function", "of": {"face": "(1 1 -2 0)", "terminations": ["Y, with 3 Pd at 0.71 Å beneath it as cut", "2 Y, with In at 0.42 Å beneath it as cut"]}, "method": {"name": "r²SCAN on a slab", "program": "dft", "known_error": "In our r²SCAN tests, work functions were 0.2 eV too low on average and up to 0.7 (37 faces of 16 crystals), and five elements' mean surface energies within 21% of measurement; compounds' are untested."}, "notes": ["The surface stress is rough: in our test on one face of a metal, it went from 0.8 to 1.9 N/m with the mesh and the thickness.", "The slab's two sides differ, so its energy and stress are their means, and any pair of numbers is in the order of the terminations.", "The slab is bare and stoichiometric. A learned potential (PET-OMat) chose its cut and starting positions, from which r²SCAN relaxed it, with its middle held. A reconstruction may have been missed, and no other thickness was tried."], "caution": "The crystal's structure or ground state is in some doubt; see the notes after the results.", "values": {"mean_surface_energy_J_per_m2": 1.35, "work_function_eV": [3.71, 3.47], "mean_tensile_surface_stress_averaged_over_directions_N_per_m": 0.5, "outer_atoms_move_out_from_slab_middle_A": [{"Y": -0.25}, {"Y": -0.24}]}, "structure": {"cell": {"a": 7.7, "c": 3.814}, "sites": [["Y", "3f", 0.4078, 0, 0], ["Pd", "1a", 0, 0, 0], ["Pd", "2d", "1/3", "2/3", 0.5], ["In", "3g", 0.7408, 0, 0.5]], "relaxed_in": "r²SCAN", "starting_structure": "a calculated one from the Materials Project", "slab": {"atoms": 27, "thickness_A": 11.5, "surface_cell": {"a": 3.81, "b": 13.34, "gamma": 90.0}}}, "ground_state": {"method": "r²SCAN", "program": "dft", "energy_above_hull_meV_per_atom": 0, "magnetic_order": "none"}, "notes_on_the_results": {"notes": ["The cut breaks 15.7 Y–In (3.35 Å), 13.8 Y–Pd (3.01 to 3.14 Å) and 7.9 Pd–In (2.76 to 2.89 Å) bonds per nm², for the two new faces together.", "Another cut of this face gives 1.3 J/m², as the mean of its two sides.", "The remaining notes are on the crystal's structure and ground state.", "Learned potentials relaxed some other structures of this formula and put them higher, and DFT didn't calculate them, so one may still be lower."]}, "run_times": {"this_property": ["The learned potential PET-OMat, first guess at the structure, which DFT may not use (9 atoms): 9 s on 4 vCPUs (Intel Xeon).", "The learned potential PET-OMat, screening and relaxations of candidate slabs, 3 runs (at most 112 atoms): from 37 s (1 face) to 2.2 min (10 faces) on 16 vCPUs, summing to 3.9 min.", "r²SCAN relaxation in a fixed cell, 5 runs (cell with vacuum): from 36 s (18 atoms, 50 k-points, 5 steps) to 2.0 min (36 atoms, 30 k-points, 6 steps) on 16 vCPUs (AMD EPYC), summing to 5.4 min.", "r²SCAN single point, 6 runs: from 46 s (18 atoms, 120 k-points, cell with vacuum) to 1.8 min (36 atoms, 60 k-points, cell with vacuum) on 16 vCPUs (AMD EPYC), summing to 6.8 min.", "r²SCAN single point, 3 runs (9 atoms): from 1.7 min (1,200 k-points) to 2.0 min (1,176 k-points) on 4 vCPUs (AMD EPYC), summing to 5.7 min.", "Together these used 4.7 vCPU-hours.", "These runs were for 5 cuts of its faces together."]}}